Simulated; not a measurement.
{"formula": "Rb6KO4", "space_group": "P6_3mc", "property": "Bader charges", "method": {"name": "r²SCAN+rVV10, with Bader's analysis of the density", "program": "our DFT code", "known_error": "In our tests on over 100 crystals, our DFT code's and VASP's mean charges of an element differed by 0.01 e in the median, and by about 0.3 e at most, in perchlorates, where our DFT code's match a calculation with all the electrons."}, "notes": ["Sites are numbered by element in the order of the structure's list, and are given only where an element's atoms differ by 0.05 e or more.", "A Bader charge is not an oxidation state: in a salt it's usually smaller, and in an alloy it also counts how the atoms share the space.", "Our own script averages the atoms' charges, and gives any maximum of the density on a bond between two like atoms of a non-metal or metalloid to those atoms.", "Electrons between the atoms, as in an electride, count as an atom's unless the density has a maximum there.", "The remaining notes are on the crystal's structure and ground state.", "r²SCAN+rVV10 can give a metal moments that are too large, or that the real one lacks, and can choose the wrong order."], "caution": "The crystal's structure or ground state is in some doubt; see the notes after the results.", "structure": {"cell": {"a": 9.338, "c": 6.84}, "sites": [["Rb", "6c", 0.1405, 0.8595, 0], ["Rb", "6c", 0.4642, 0.5358, 0.3331], ["K", "2b", "1/3", "2/3", 0.7217], ["O", "2b", "1/3", "2/3", 0.0878], ["O", "6c", 0.1822, 0.8178, 0.5918]], "relaxed_in": "r²SCAN+rVV10", "starting_structure": "a calculated one from the Alexandria database"}, "values": {"mean_charges_e": {"Rb": 0.78, "K": 0.76, "O": -1.36}, "charges_of_unlike_sites_e": {"O1": -1.41, "O2": -1.34}, "mean_basin_volumes_Å3": {"Rb": 25.9, "K": 17.7, "O": 20.7}}, "ground_state": {"method": "r²SCAN+rVV10", "program": "our DFT code", "energy_above_hull_meV_per_atom": 39, "magnetic_order": "ferromagnetic", "kind_of_order_is_decided_in_this_method": false}, "notes_on_the_results": {"notes": ["The remaining notes are on the crystal's structure and ground state.", "The magnetic order is undecided, since no other order was obtained on this structure.", "A distortion to a lower symmetry strains the crystal by up to 0.8% and shifts atoms by up to 0.09 Å, which is averaged out in the structure that is given.", "The ground state's Fermi level lies about 0.2 eV below a gap of about 2.0 eV, with 2 holes between them for every 22 atoms. The crystal's carriers and moments are those of holes in its anions' p bands. A functional without exact exchange spreads such holes too far, and so can a hybrid on the same symmetric structure. A real crystal would probably trap them, on single anions or in bonds between two, and not be a magnetic metal."]}, "run_times": {"this_property": ["Our DFT code, r²SCAN+rVV10 single point with Bader charges (22 atoms, 288 k-points, spin-polarised): 4.7 min on 16 vCPUs (Intel Xeon)."]}}